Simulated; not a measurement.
{"series": "Ions by the loss of O2CH from MMe3(O2CH), in the gas", "what_changes": "the central atom, M", "about": "These values are gathered from the members' own records, and the series may have further members that aren't given here. A pair of members is compared in the methods that have both. The methods disagree on it if two put it in opposite orders, each by more than any stated margin, and it's otherwise too close to tell if one is within that margin. Signs are counted likewise. A percentage is null where the mean size is within the margin. Agreement between methods doesn't show that they're right.", "quantities": [{"quantity": "the threshold at 0 K of dissociative attachment, with the electron on what is lost, in eV", "methods_and_checks": ["A threshold is the least energy that an electron has to bring for the parts at rest, with no barrier or resonance calculated, and a negative one means that the step gives out energy. Single points in PySCF, in a triple-zeta basis with diffuse functions (quadruple zeta for CCSD(T)), on ωB97X-D3(BJ) structures, with a shared spin–orbit shift and, unless the value is vertical, zero-point energy. A member may never have been made. Each ion has the lowest form that any start reached. Other isomers weren't searched for, and may lie lower. Thresholds of attachment aren't checked against measurements."], "members": [{"member": "e⁻ + SiMe3(O2CH) → SiMe3 + O2CH⁻", "ωB97M-V": 2.0, "PBE0-D3(BJ)": 1.76, "r²SCAN-D4": 1.74, "B2GP-PLYP-D3(BJ)": 1.89, "CCSD(T)": 1.94}, {"member": "e⁻ + GeMe3(O2CH) → GeMe3 + O2CH⁻", "ωB97M-V": 1.12, "PBE0-D3(BJ)": 1.03, "r²SCAN-D4": 1.01, "B2GP-PLYP-D3(BJ)": 1.14, "CCSD(T)": 1.18}, {"member": "e⁻ + SnMe3(O2CH) → SnMe3 + O2CH⁻", "ωB97M-V": 0.83, "PBE0-D3(BJ)": 0.74, "r²SCAN-D4": 0.73, "B2GP-PLYP-D3(BJ)": 0.82, "CCSD(T)": 0.87}], "agreement": {"margin": 0.05, "all methods": {"on_each_member's_sign": {"agree": 3, "disagree": 0}, "on_each_pair's_order": {"agree": 3, "disagree": 0}}, "PBE0-D3(BJ) against ωB97M-V": {"on_each_member's_sign": {"agree": 3, "disagree": 0}, "on_each_pair's_order": {"agree": 3, "disagree": 0}, "mean_difference": -0.14, "mean_absolute_difference_as_percent_of_the_mean_size": 10.6, "mean_absolute_difference_in_changes_between_members_as_percent_of_their_mean_size": 12.8}, "r²SCAN-D4 against ωB97M-V": {"on_each_member's_sign": {"agree": 3, "disagree": 0}, "on_each_pair's_order": {"agree": 3, "disagree": 0}, "mean_difference": -0.157, "mean_absolute_difference_as_percent_of_the_mean_size": 11.9, "mean_absolute_difference_in_changes_between_members_as_percent_of_their_mean_size": 13.7}, "B2GP-PLYP-D3(BJ) against ωB97M-V": {"on_each_member's_sign": {"agree": 3, "disagree": 0}, "on_each_pair's_order": {"agree": 3, "disagree": 0}, "mean_difference": -0.0333, "mean_absolute_difference_as_percent_of_the_mean_size": 3.5, "mean_absolute_difference_in_changes_between_members_as_percent_of_their_mean_size": 11.1}, "CCSD(T) against ωB97M-V": {"on_each_member's_sign": {"agree": 3, "disagree": 0}, "on_each_pair's_order": {"agree": 3, "disagree": 0}, "mean_difference": 0.0133, "mean_absolute_difference_as_percent_of_the_mean_size": 4.1, "mean_absolute_difference_in_changes_between_members_as_percent_of_their_mean_size": 10.3}}}, {"quantity": "the threshold at 0 K of dissociative ionisation, in eV", "methods_and_checks": ["A threshold is the least energy that an electron has to bring for the parts at rest, with no barrier or resonance calculated, and a negative one means that the step gives out energy. Single points in PySCF, in a triple-zeta basis with diffuse functions (quadruple zeta for CCSD(T)), on ωB97X-D3(BJ) structures, with a shared spin–orbit shift and, unless the value is vertical, zero-point energy. A member may never have been made. Each ion has the lowest form that any start reached. Other isomers weren't searched for, and may lie lower. The check that follows covers only the members that are marked as within it. On 16 measured thresholds of dissociative ionisation (of halomethanes, three hydrides and three carbonyls), ωB97M-V is off by a mean of 0.25 eV (2.1%), which passes the limit of 3% that was set beforehand, as do its trends."], "members": [{"member": "e⁻ + SiMe3(O2CH) → SiMe3⁺ + O2CH + 2 e⁻", "ωB97M-V": 11.55, "PBE0-D3(BJ)": 11.33, "r²SCAN-D4": 11.24, "B2GP-PLYP-D3(BJ)": 11.67, "CCSD(T)": 11.77}, {"member": "e⁻ + GeMe3(O2CH) → GeMe3⁺ + O2CH + 2 e⁻", "ωB97M-V": 10.85, "PBE0-D3(BJ)": 10.63, "r²SCAN-D4": 10.57, "B2GP-PLYP-D3(BJ)": 11.0, "CCSD(T)": 11.08}, {"member": "e⁻ + SnMe3(O2CH) → SnMe3⁺ + O2CH + 2 e⁻", "ωB97M-V": 10.62, "PBE0-D3(BJ)": 10.37, "r²SCAN-D4": 10.33, "B2GP-PLYP-D3(BJ)": 10.72, "CCSD(T)": 10.81}], "agreement": {"margin": 0.05, "all methods": {"on_each_member's_sign": {"agree": 3, "disagree": 0}, "on_each_pair's_order": {"agree": 3, "disagree": 0}}, "PBE0-D3(BJ) against ωB97M-V": {"on_each_member's_sign": {"agree": 3, "disagree": 0}, "on_each_pair's_order": {"agree": 3, "disagree": 0}, "mean_difference": -0.23, "mean_absolute_difference_as_percent_of_the_mean_size": 2.1, "mean_absolute_difference_in_changes_between_members_as_percent_of_their_mean_size": 3.2}, "r²SCAN-D4 against ωB97M-V": {"on_each_member's_sign": {"agree": 3, "disagree": 0}, "on_each_pair's_order": {"agree": 3, "disagree": 0}, "mean_difference": -0.293, "mean_absolute_difference_as_percent_of_the_mean_size": 2.7, "mean_absolute_difference_in_changes_between_members_as_percent_of_their_mean_size": 3.2}, "B2GP-PLYP-D3(BJ) against ωB97M-V": {"on_each_member's_sign": {"agree": 3, "disagree": 0}, "on_each_pair's_order": {"agree": 3, "disagree": 0}, "mean_difference": 0.123, "mean_absolute_difference_as_percent_of_the_mean_size": 1.1, "mean_absolute_difference_in_changes_between_members_as_percent_of_their_mean_size": 5.4}, "CCSD(T) against ωB97M-V": {"on_each_member's_sign": {"agree": 3, "disagree": 0}, "on_each_pair's_order": {"agree": 3, "disagree": 0}, "mean_difference": 0.213, "mean_absolute_difference_as_percent_of_the_mean_size": 1.9, "mean_absolute_difference_in_changes_between_members_as_percent_of_their_mean_size": 4.3}}}, {"quantity": "the threshold at 0 K of dissociative attachment, with the electron on what remains, in eV", "methods_and_checks": ["A threshold is the least energy that an electron has to bring for the parts at rest, with no barrier or resonance calculated, and a negative one means that the step gives out energy. Single points in PySCF, in a triple-zeta basis with diffuse functions (quadruple zeta for CCSD(T)), on ωB97X-D3(BJ) structures, with a shared spin–orbit shift and, unless the value is vertical, zero-point energy. A member may never have been made. Each ion has the lowest form that any start reached. Other isomers weren't searched for, and may lie lower. Thresholds of attachment aren't checked against measurements."], "members": [{"member": "e⁻ + SiMe3(O2CH) → SiMe3⁻ + O2CH", "ωB97M-V": 4.58, "PBE0-D3(BJ)": 4.38, "r²SCAN-D4": 4.26, "B2GP-PLYP-D3(BJ)": 4.73, "CCSD(T)": 4.6}, {"member": "e⁻ + GeMe3(O2CH) → GeMe3⁻ + O2CH", "ωB97M-V": 3.39, "PBE0-D3(BJ)": 3.27, "r²SCAN-D4": 3.08, "B2GP-PLYP-D3(BJ)": 3.59, "CCSD(T)": 3.49}, {"member": "e⁻ + SnMe3(O2CH) → SnMe3⁻ + O2CH", "ωB97M-V": 2.76, "PBE0-D3(BJ)": 2.6, "r²SCAN-D4": 2.42, "B2GP-PLYP-D3(BJ)": 2.87, "CCSD(T)": 2.82}], "agreement": {"margin": 0.05, "all methods": {"on_each_member's_sign": {"agree": 3, "disagree": 0}, "on_each_pair's_order": {"agree": 3, "disagree": 0}}, "PBE0-D3(BJ) against ωB97M-V": {"on_each_member's_sign": {"agree": 3, "disagree": 0}, "on_each_pair's_order": {"agree": 3, "disagree": 0}, "mean_difference": -0.16, "mean_absolute_difference_as_percent_of_the_mean_size": 4.5, "mean_absolute_difference_in_changes_between_members_as_percent_of_their_mean_size": 4.4}, "r²SCAN-D4 against ωB97M-V": {"on_each_member's_sign": {"agree": 3, "disagree": 0}, "on_each_pair's_order": {"agree": 3, "disagree": 0}, "mean_difference": -0.323, "mean_absolute_difference_as_percent_of_the_mean_size": 9.0, "mean_absolute_difference_in_changes_between_members_as_percent_of_their_mean_size": 1.6}, "B2GP-PLYP-D3(BJ) against ωB97M-V": {"on_each_member's_sign": {"agree": 3, "disagree": 0}, "on_each_pair's_order": {"agree": 3, "disagree": 0}, "mean_difference": 0.153, "mean_absolute_difference_as_percent_of_the_mean_size": 4.3, "mean_absolute_difference_in_changes_between_members_as_percent_of_their_mean_size": 4.9}, "CCSD(T) against ωB97M-V": {"on_each_member's_sign": {"agree": 3, "disagree": 0}, "on_each_pair's_order": {"agree": 3, "disagree": 0}, "mean_difference": 0.06, "mean_absolute_difference_as_percent_of_the_mean_size": 1.7, "mean_absolute_difference_in_changes_between_members_as_percent_of_their_mean_size": 4.4}}}]}